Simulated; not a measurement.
{"formula": "MnIrGe2", "space_group": "C2/m", "property": "Mössbauer parameters", "of": {"nucleus": "193Ir"}, "method": {"name": "r²SCAN", "program": "dft", "known_error": "These runs use the DFT code's usual PAW data, as the ground state did."}, "notes": ["The hyperfine field rests on the calculated magnetic order, leaves out its orbital and dipolar parts, which can be as large, and isn't given as a value. It has hardly been tested at this nucleus, and may be several times off.", "Spin–orbit coupling is left out, which can move the gradients at and beside Ir. In our tests it moved some heavy elements' by next to nothing, and Bi's in Bi₂Se₃ by over half.", "The gradients are those of the magnetic state, whose order, uneven filling of the orbitals or slight distortion can give a site a gradient or an asymmetry that the structure's symmetry forbids.", "Where the asymmetry is near 1, the signs and Vzz's axis say little.", "The remaining notes are on the crystal's structure and ground state.", "r²SCAN can give a metal moments that are too large, or that the real one lacks, and can choose the wrong order."], "values": {"sites": {"Ir": {"isomer_shift_mm_per_s": -0.46, "quadrupole_splitting_mm_per_s": 1.69, "Vzz_1e21_V_per_m2": 9.48, "asymmetry": 0.99, "contact_hyperfine_field_T": null}}}, "structure": {"cell": {"a": 12.227, "b": 4.016, "c": 5.138, "beta": 98.54}, "sites": [["Mn", "2a", 0, 0, 0], ["Mn", "2c", 0, 0, 0.5], ["Ir", "4i", 0.1899, 0, 0.3132], ["Ge", "4i", 0.1909, 0, 0.8124], ["Ge", "4i", 0.4404, 0, 0.7322]], "relaxed_in": "r²SCAN", "starting_structure": "a calculated one from the Alexandria database"}, "ground_state": {"method": "r²SCAN", "program": "dft", "energy_above_hull_meV_per_atom": 127, "magnetic_order": "antiferromagnetic"}, "notes_on_the_results": {"notes": ["The parameters are for atoms at rest. Velocities are for the γ ray of 73 keV. The splitting has the sign of eQVzz, for the ground level's tabulated quadrupole moment Q of +751 mb (Stone, IAEA, INDC(NDS)-0833, 2021).", "At Ir the asymmetry is so near 1 that the quadrupole splitting and Vzz have no sign.", "At Ir the calculation gives a contact hyperfine field of size 53.2 T.", "By Löwdin's projections in the DFT code, Ir's d orbitals hold 8.06 electrons, and dxy + dx²−y² − (dxz + dyz)/2 − dz² is +0.05, with z along the axis of Vzz. These counts move charge from anions to cations, so they compare only between sites with like neighbours, and to about 0.03 electron. A positive imbalance makes Vzz more positive, but uneven p orbitals, which aren't counted, often outweigh it.", "The isomer shift is against Ir metal, from the density at the nucleus by a straight line that is fitted to the measured shifts of 7 sites. So few sites make the known error itself unsure, and five of them are complex ions, which we calculated in salts of our own choice."]}, "run_times": {"this_property": ["r²SCAN single point with electric field gradients (16 atoms, 840 k-points, spin-polarised): 2.6 min on 16 vCPUs (Intel Xeon).", "r²SCAN single point with electric field gradients on a coarser k-mesh as a check (16 atoms, 384 k-points, spin-polarised): 10 min on 16 vCPUs (Intel Xeon).", "r²SCAN single point (16 atoms, 384 k-points, spin-polarised): 1.8 min on 16 vCPUs (AMD EPYC).", "Together these used 3.9 vCPU-hours."]}}